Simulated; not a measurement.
{"formula": "Ti2NbV2B6", "space_group": "Cmmm", "property": "orbital make-up of the electronic states", "method": {"name": "r²SCAN, with Löwdin's projections of the states", "program": "our DFT code", "known_error": "In our tests on 61 crystals, our DFT code and VASP agreed within 0.05 eV on a centre and 1 point on a share nine times in ten, but another choice of orbitals often changes a share by 10 to 60% of itself, and typically moves a centre by 0.1 eV, or by 0.3 for an early metal's d and 0.7 for a metal's p."}, "notes": ["Our DFT code projects the states on free atoms' orbitals, made orthogonal by Löwdin's method, and our own script averages over energy, so counts and shares are approximate.", "A shell's centre is the mean energy of the middle 80% of its filled states, over all its element's atoms, and its marks are the means around their 10% and 90% points. Its count includes its share of the bonds, so a formally empty shell has one too.", "Energies are from the Fermi level, and states are counted down to −17 eV. A shell may have gaps between its marks, so its centre is a mean and needn't be a level. Weight in a distant band can pull a mark far out, and the centre too.", "Densities of states are of both spins, and are converged to about 5%, except beside narrow peaks and in dips. Those at the Fermi level are averaged over about 0.1 eV, so beside a steep edge they take in its tail.", "The rest of the states lies in shells that aren't named, such as most elements' outer s, or in no orbital, as between the atoms. Most metals' empty p shells aren't projected on, so their neighbours' counts and shares take in part of that weight."], "structure": {"cell": {"a": 3.037, "b": 21.887, "c": 3.179}, "sites": [["Ti", "4i", 0, 0.3066, 0], ["Nb", "2c", 0.5, 0, 0.5], ["V", "4j", 0, 0.1148, 0.5], ["B", "4i", 0, 0.0426, 0], ["B", "4i", 0, 0.4142, 0], ["B", "4j", 0, 0.2278, 0.5]], "relaxed_in": "r²SCAN", "starting_structure": "a calculated one from the Open Quantum Materials Database"}, "values": {"filled_shells": {"Ti 3d": {"electrons_per_atom": 2.8, "centre_eV": -2.08, "lower_mark_eV": -5.8, "upper_mark_eV": -0.5}, "Nb 4d": {"electrons_per_atom": 4.1, "centre_eV": -4.21, "lower_mark_eV": -9.7, "upper_mark_eV": -1.0}, "V 3d": {"electrons_per_atom": 3.9, "centre_eV": -2.09, "lower_mark_eV": -5.3, "upper_mark_eV": -0.5}, "B 2p": {"electrons_per_atom": 2.6, "centre_eV": -4.43, "lower_mark_eV": -9.0, "upper_mark_eV": -1.8}}, "states_at_the_fermi_level_per_eV_per_atom": 0.24, "mean_states_per_eV_per_atom_in_ranges_from_the_fermi_level": {"−1.5 to 0 eV": 0.45, "−0.3 to 0 eV": 0.29, "0 to 0.3 eV": 0.21, "0 to 1.5 eV": 0.35}, "shares_at_the_fermi_level_percent": {"V 3d": 44, "Ti 3d": 34, "Nb 4d": 10, "B 2p": 9, "the rest": 3}, "states_at_the_fermi_level_per_eV_per_atom_of_its_element": {"Ti 3d": 0.44, "Nb 4d": 0.26, "V 3d": 0.56, "B 2p": 0.041}}, "ground_state": {"method": "r²SCAN", "program": "our DFT code", "energy_above_hull_meV_per_atom": 64, "magnetic_order": "none"}, "notes_on_the_results": {"notes": ["Within 1.5 eV of the Fermi level the density of states, per eV and atom and averaged over about 0.1 eV, is highest (0.79) at −1.10 eV. It stays above half of that from −1.33 to −0.48 eV. Within 1.5 eV of the Fermi level it is lowest (0.20) at +0.20 eV."]}, "run_times": {"this_property": ["Our DFT code, r²SCAN single point with density of states (11 atoms, 1,584 k-points, 10,164-point k-mesh for the density of states): 65 s on 16 vCPUs (Intel Xeon)."]}}